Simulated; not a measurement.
{"what": "The least recoil energy that knocks Ge(SH) off a surface, as in sputtering and in the ion step of plasma atomic layer etching", "surface": "Ge(100)-(2×1), with one SH and one H on each dimer, and every SH on the same side of the row", "kick": "It's given to the group Ge(SH), led by its Ge, along the outward normal. All its atoms get the same velocity, whereas a real collision usually hits one. Of a recoil of the Ge alone, only 69% would be the motion of the group as a whole, so its threshold could be quite different.", "series": "Other records change the material, its ending, the modifier, its coverage, the kicked atoms or the angle.", "method": "Born–Oppenheimer molecular dynamics in plane-wave PAW DFT, with r²SCAN in VASP, a cutoff of 400 eV and no dipole correction. It has a shifted 2×2 mesh, Gaussian smearing of 0.08 eV, whose free energy it follows, and the PAW files Ge, H and S.", "search": "The kicked atoms are given one common velocity, and the rest start still, at 0 K. Velocity Verlet moves them on VASP's forces, with no thermostat and a time step that keeps each move under about 0.1 Å. As bonds stretch, the electrons are solved again from spin-polarised starts, and a lower state is taken. A trial near the threshold then goes back to about where that state became the lower. The energy that it still gains is added to the outward motion of the kicked atoms and their ligands. A trial ends once the leading atom has turned back, or has come clear, with whatever it carries, by 2.5 Å more than the covalent radii's sum and at least 4 Å, or by 0.8 Å less once it's over the whole slab and pulled by under 0.2 eV/Å. One that does neither in 1.6 ps or 700 steps, or that nears the slab's next image, counts as not leaving. One that is clear counts as leaving if it has energy to spare. That is its kinetic energy along the normal, less the binding that remains and the numerical drift of the total energy, of which a hot molecule, or one with atoms that weren't kicked, is charged only its rise's share. The binding comes from the slab and the fragment calculated apart, each neutral and as it stands. Kicks are tried until one that takes it off and one that doesn't lie within 6%. That assumes that a stronger kick never does less, which can fail where the atom runs into others or can take them with it. Where that seemed likely, a weaker kick was tried too.", "limits": "This is one site and one direction, and counts only the first flight. What leaves is taken to be neutral, and the electrons stay in their lowest state that was found. Their total spin is free to change, which a real flight may be too quick for, and would then cost more. There are no vibrations, which would spread the threshold, and no spin–orbit coupling, which would lower it for a heavy open-shell atom. It isn't the ion energy at which sputtering begins, since an ion passes on only part of its energy, and that has to be turned outwards.", "check_against_measurements": "Three thresholds in r²SCAN were checked against electron-beam damage. A threshold's largest part is the energy to free an atom, which was checked by 24 elements' cohesive energies, without zero-point or spin–orbit terms. In r²SCAN those are a mean of 0.36 eV (6%) off, and the differences between elements 0.51 eV (25%), of which 94% have the right sign. The three thresholds meet the marks that were set beforehand, but those differences miss theirs, of 20%, so a comparison between elemental solids is rough. Ge's own cohesive energy is 3.89 eV, 0.8% over its sublimation enthalpy at 298 K (CODATA, 1989). Its bonds to other elements weren't checked.", "slab": "Ge₅₆H₂₄S₄, over 128 Å². The slab was cut from the bulk crystal, with 7 atomic layers and an H-capped back. The lowest 2 layers and their H are held. The best arrangements from annealing with the learned potential PET-MAD-S were at most 0.01 eV lower in DFT. Its lattice is r²SCAN+rVV10's, from our DFT code. Its free atoms were relaxed in r²SCAN in VASP, to a largest force of 0.04 eV/Å.", "threshold_in_r²SCAN": {"eV": 6.75, "between_eV": [6.565, 6.926], "found": "as the middle of those two kicks, to within 2.7%", "the_Ge_leaves_just_above_it_as": "Ge(SH)", "ratio_to_the_frozen_removal_energy": 1.35, "note": "After a kick of 6.565 eV, Ge(SH) turns back, with any bonds to the slab stretched far or broken. It then still has 0.6 eV of sideways motion, and wasn't followed further, so it might bounce off, and a kick under this threshold remove it in the end."}, "the_kicked_atoms": {"about": "In r²SCAN, before the kick. Bonds are judged by distance, up to 1.25 times the covalent radii's sum, but none is counted between a compound's cations, and only one for an H on a non-metal. Bader's charges scatter by about 0.1 e between like atoms, and divide a bond between the host's own atoms unreliably.", "kicked_mass_Da": 105.7, "depth_of_the_Ge_under_the_highest_atom_Å": 2.38, "bonds_to_the_rest_Å": {"Ge–Ge": [2.45, 2.46, 2.52]}, "bonds_within_the_group_Å": {"Ge–S": [2.24], "S–H": [1.35]}, "Bader_charges_e": {"the_kicked_Ge": 0.35, "the_whole_group": -0.01, "mean_of_the_atoms_that_hold_it": {"Ge": 0.08}}, "the_slab's_gap_on_these_k_points_eV": 1.4}, "frozen_removal_energy": {"about": "The energy to take the kicked atoms far away with every atom frozen, theirs and the slab's, as single points on the r²SCAN structure. The slab and the free atoms are each neutral, and each the lowest that a few starting spins led to. The other methods start from r²SCAN's electronic states, and only rVV10 has long-range dispersion. Nothing relaxes, so it's more than a desorption energy.", "eV": {"r²SCAN": 5.0, "r²SCAN+rVV10": 5.28, "PBEsol": 4.96, "RPBE": 3.95, "HSE06": 5.09}, "the_methods": "agree that it costs energy", "spread_eV": 1.33, "spread_%_of_r²SCAN's": 26.5, "moments_in_r²SCAN_μB": {"free Ge(SH)": 1, "the slab that is left": 1.0}}, "trials_in_r²SCAN": [{"kick_eV": 6.565, "outcome": "the Ge turned back, while still moving fast sideways", "after_fs": 392, "steps_calculated": 186, "highest_rise_of_the_group's_centre_Å": 4.05, "gained_by_changes_of_spin_state_eV": 0.04, "drift_of_the_total_energy_%_of_the_kick": 1.0}, {"kick_eV": 6.926, "outcome": "Ge(SH) leaves", "after_fs": 244, "steps_calculated": 120, "highest_rise_of_the_group's_centre_Å": 4.24, "kinetic_energy_along_the_normal_eV": 0.48, "binding_that_remains_eV": 0.25, "spare_eV": 0.21, "gained_by_changes_of_spin_state_eV": 0.05, "drift_of_the_total_energy_%_of_the_kick": 0.6}, {"kick_eV": 7.307, "outcome": "Ge(SH) leaves", "after_fs": 203, "steps_calculated": 101, "highest_rise_of_the_group's_centre_Å": 4.18, "kinetic_energy_along_the_normal_eV": 0.94, "binding_that_remains_eV": 0.25, "spare_eV": 0.65, "gained_by_changes_of_spin_state_eV": 0.02, "drift_of_the_total_energy_%_of_the_kick": 0.5}], "the_slowest_flight_that_left": {"about": "In r²SCAN, after the kick of 6.926 eV. The rise, the kinetic energy and the pull are along the normal, for the centre of mass of the kicked atoms with any ligands that hung on them, less any that have broken away. Their moment is that within the PAW spheres, which hold only part of it.", "columns": ["fs", "rise_Å", "kinetic_energy_eV", "the_cell's_potential_energy_eV", "pull_back_eV_per_Å", "moment_μB"], "rows": [[16.19, 0.56, 6.01, 0.87, 2.88, 0.0], [31.59, 1.04, 4.45, 2.25, 3.49, 0.0], [51.39, 1.54, 2.93, 3.54, 2.17, 0.0], [73.39, 2.01, 2.07, 4.2, 1.44, 0.1], [101.99, 2.52, 1.52, 4.37, 0.91, 0.0], [134.12, 3.02, 1.1, 4.7, 0.87, 0.0], [173.52, 3.52, 0.73, 5.31, 0.56, 0.2], [219.72, 4.01, 0.54, 5.44, 0.29, 0.26]], "hardest_pull_eV_per_Å": 3.49, "at_a_rise_of_Å": 0.97, "as_Ge(SH)_comes_clear": {"angle_from_the_normal_deg": 35, "kinetic_energy_of_its_sideways_motion_eV": 0.24, "kinetic_energy_of_its_rotation_and_vibration_eV": 0.26, "kinetic_energy_of_the_slab_eV": 0.62, "largest_move_of_an_atom_of_the_slab_Å": 1.56}}, "tests_of_the_method": {"The frozen removal energy in r²SCAN on a Γ-centred 3×3 mesh": {"eV": 5.01, "difference_eV": 0.0, "difference_%": 0.1}}, "structure": {"about": "In Å, with atoms counted from 0.", "cell": [[11.313, 0.0, 0.0], [0.0, 11.313, 0.0], [0.0, 0.0, 25.6]], "symbols": ["Ge", "Ge", "Ge", "Ge", "Ge", "Ge", "Ge", "Ge", "Ge", "Ge", "Ge", "Ge", "Ge", "Ge", "Ge", "Ge", "Ge", "Ge", "Ge", "Ge", "Ge", "Ge", "Ge", "Ge", "Ge", "Ge", "Ge", "Ge", "Ge", "Ge", "Ge", "Ge", "Ge", "Ge", "Ge", "Ge", "Ge", "Ge", "Ge", "Ge", "Ge", "Ge", "Ge", "Ge", "Ge", "Ge", "Ge", "Ge", "Ge", "Ge", "Ge", "Ge", "Ge", "Ge", "Ge", "Ge", "H", "H", "H", "H", "H", "H", "H", "H", "H", "H", "H", "H", "H", "H", "H", "H", "S", "H", "S", "H", "H", "H", "H", "H", "S", "H", "S", "H"], "positions": [[8.485, 5.657, 2.938], [0.0, 8.485, 2.938], [8.485, 0.0, 2.938], [0.0, 2.828, 2.938], [2.828, 5.657, 2.938], [5.657, 8.485, 2.938], [2.828, 0.0, 2.938], [5.657, 2.828, 2.938], [9.899, 4.243, 4.353], [1.414, 7.071, 4.353], [9.899, 9.899, 4.353], [1.414, 1.414, 4.353], [4.243, 4.243, 4.353], [7.071, 7.071, 4.353], [4.243, 9.899, 4.353], [7.071, 1.414, 4.353], [0.025, 5.631, 5.755], [2.849, 8.465, 5.754], [11.289, 0.025, 5.762], [2.804, 2.853, 5.761], [5.631, 5.682, 5.762], [8.46, 8.51, 5.761], [5.679, 11.29, 5.755], [8.51, 2.803, 5.755], [1.413, 4.243, 7.259], [4.236, 7.076, 7.257], [1.417, 9.901, 7.087], [4.242, 1.412, 7.085], [7.073, 4.239, 7.082], [9.904, 7.07, 7.081], [7.067, 9.902, 7.257], [9.897, 1.417, 7.26], [2.819, 5.667, 8.717], [5.644, 8.495, 8.715], [2.836, 11.308, 8.464], [5.666, 2.819, 8.455], [8.496, 5.647, 8.451], [0.011, 8.476, 8.456], [8.475, 0.006, 8.715], [11.308, 2.835, 8.719], [4.312, 4.165, 9.994], [7.147, 7.0, 9.986], [4.166, 9.983, 10.039], [6.986, 1.484, 10.032], [9.828, 4.327, 10.031], [1.332, 7.149, 10.037], [9.975, 9.827, 9.99], [1.491, 1.342, 10.005], [6.208, 5.109, 11.245], [9.005, 7.97, 11.257], [5.128, 0.529, 11.312], [7.977, 3.335, 11.287], [10.785, 6.186, 11.308], [2.299, 9.013, 11.297], [0.518, 10.796, 11.271], [3.346, 2.314, 11.28], [7.637, 4.81, 2.006], [9.333, 6.506, 2.008], [0.85, 9.334, 2.009], [10.465, 7.64, 2.005], [7.641, 10.466, 2.0], [9.332, 0.846, 2.002], [10.468, 1.982, 2.001], [0.847, 3.673, 2.001], [1.982, 4.81, 2.002], [3.674, 6.502, 2.0], [4.812, 7.638, 2.001], [6.503, 9.33, 2.001], [1.98, 10.467, 2.006], [3.677, 0.849, 2.008], [4.809, 1.98, 2.006], [6.505, 3.678, 2.008], [5.782, 5.576, 13.425], [4.919, 6.571, 13.156], [8.388, 8.731, 13.282], [7.779, 7.581, 13.631], [5.501, 0.163, 12.764], [8.316, 2.997, 12.755], [11.143, 5.825, 12.765], [2.664, 8.645, 12.753], [11.267, 0.209, 13.318], [10.636, 10.382, 13.653], [2.653, 2.958, 13.314], [3.705, 3.782, 13.495]], "held_atoms": [0, 1, 2, 3, 4, 5, 6, 7, 8, 9, 10, 11, 12, 13, 14, 15, 56, 57, 58, 59, 60, 61, 62, 63, 64, 65, 66, 67, 68, 69, 70, 71], "kicked_atoms": [54, 80, 81], "direction_of_the_kick": [0, 0, 1], "moves_of_over_0.2_Å_by_the_end_of_the_trial_at_6.926_eV": {"Ge 27": [-0.12, -0.07, 0.21], "Ge 29": [0.08, 0.12, 0.21], "Ge 32": [-0.08, 0.12, 0.21], "Ge 33": [-0.09, 0.08, 0.2], "Ge 34": [-0.15, -0.13, 0.3], "Ge 37": [0.13, 0.14, 0.32], "Ge 40": [-0.18, -0.05, 0.15], "Ge 41": [0.06, 0.17, 0.15], "Ge 42": [-0.17, -0.18, 0.32], "Ge 45": [0.18, 0.19, 0.33], "Ge 46": [0.27, 0.44, 0.22], "Ge 47": [-0.46, -0.3, 0.23], "Ge 49": [0.24, 0.24, 0.16], "Ge 53": [0.3, -0.29, 0.9], "Ge 54": [0.02, -0.16, 4.32], "Ge 55": [-0.26, -0.25, 0.12], "S 72": [0.08, -0.14, 0.13], "H 73": [0.0, -0.19, 0.23], "S 74": [0.3, -0.02, 0.26], "H 79": [1.06, -1.06, -0.46], "S 80": [1.62, -1.77, 4.09], "H 81": [3.5, -0.3, 3.35], "S 82": [-0.08, -0.35, 0.21], "H 83": [0.0, -0.48, 0.23]}}, "run_times": ["r²SCAN relaxation in VASP (84 atoms): 455 s on 32 vCPUs (AMD EPYC).", "single point in VASP (r²SCAN), 6 runs (81 to 84 atoms): 89 to 681 s each on 32 vCPUs (AMD EPYC, Intel Xeon).", "single points of a free atom or molecule in VASP, in several spin states (r²SCAN), 3 runs (3 atoms): 49 to 79 s each on 16 vCPUs (AMD EPYC, Intel Xeon).", "a leg of a r²SCAN trajectory in VASP, 9 runs (84 atoms): 1,213 to 5,086 s each on 32 vCPUs (AMD EPYC, Intel Xeon).", "single points in VASP (r²SCAN, r²SCAN+rVV10, PBEsol, RPBE), 2 runs (81 to 84 atoms): 231 to 668 s each on 32 vCPUs (AMD EPYC, Intel Xeon).", "single points of a free atom or molecule in VASP, in several spin states (r²SCAN, r²SCAN+rVV10, PBEsol, RPBE) (3 atoms): 88 s on 16 vCPUs (Intel Xeon).", "r²SCAN single point in VASP, with Bader's charges by critic2 (84 atoms): 149 s on 32 vCPUs (AMD EPYC).", "single points in VASP (r²SCAN, HSE06), 2 runs (81 to 84 atoms): 878 to 1,339 s each on 32 vCPUs (Intel Xeon).", "single points of a free atom or molecule in VASP, in several spin states (r²SCAN, HSE06) (3 atoms): 64 s on 16 vCPUs (Intel Xeon)."]}